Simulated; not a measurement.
{"material": "amorphous Zn₆₅In₃₅ oxide", "nominal_atomic_percent": {"In": 16.09, "O": 54.02, "Zn": 29.89}, "how_its_cells_were_made": "The learned potential PET-MAD-S 1.6 cooled 6 melts of about 100 atoms (starting temperature 2900 to 3200 K) at 65 to 190 K/ps, with its pressure corrected to DFT's, to 45% of their starting temperature, and then to 300 K in a few ps. VASP, in r²SCAN+rVV10 without spin, then relaxed each glass's atoms and volume at 0 K. Springs kept the hot anions from pairing. So fast a quench leaves more disorder than a real glass has, and the composition may really crystallise or unmix.", "cells": 6, "density": {"method": "The volume that VASP's r²SCAN+rVV10 gave after the learned potential's quench.", "known_error": "It was 4% from the measured density (root mean square) in 45 oxide glasses and dense films.", "g_per_cm3": 6.18}, "thermal_conductivity": {"method": "Calculated by the harmonic theory of Allen and Feldman, in r²SCAN+rVV10 without spin, by our plane-wave PAW DFT code. That relaxed each cell's atoms again at its volume, to 0.003 eV/Å, and found its force constants by perturbation theory, at 500 eV and Γ. They were interpolated to 4×4×4 wavevectors, with the long-ranged forces of the Born charges. A mode's diffusivity sums its couplings to the others by the heat flux, and we gave that sum's delta function a Gaussian's standard deviation of 0.91 to 1 meV, which is four spacings of the lower half of the modes. The modes have Bose–Einstein statistics, and the structure is frozen at every temperature. Anharmonicity, the long free paths of sound waves, any electrons' heat and a film's interfaces are left out.", "known_error": "It usually reads low, and it failed its check on films. For about 55 bulk oxide glasses at room temperature, it gave a median 0.8 of the measured value, and 0.65 to 1.1 for eight in ten. About a quarter of those were measured as diffusivities, which we multiplied by our own heat capacities. For 19 oxide and nitride films the median was 0.8 too, but that range was 0.5 to 1.6, and it predicted the changes between one laboratory's films no better than assuming none. In–Zn and In–Ga–Zn oxides read 0.45 to 0.75, and no oxide of Hf or Zr could be checked. Other temperatures are nearly unchecked, and the cold values can be much lower still, as Si₃N₄'s was at 100 K.", "numerical_tests": "In tests on three to fourteen oxide cells each, other k-points, a higher cutoff or HSE06 moved the value at 300 K by under 2%. Twice the atoms moved Al₂O₃'s by 2%, and SiO₂'s by −1 ± 8%. VASP's force constants, with our own sum, agreed within 3% in two cells.", "cautions": ["Some of these results are doubtful; see the notes after them."], "at_300_k_w_per_m_k": 0.795, "its_standard_error_over_the_cells": 0.009, "by_cell_at_300_k_w_per_m_k": {"1": 0.815, "2": 0.788, "3": 0.827, "4": 0.775, "5": 0.779, "6": 0.789}, "thermal_diffusivity_at_300_k_mm2_per_s": 0.298, "by_temperature_w_per_m_k": {"100 K": 0.471, "150 K": 0.605, "200 K": 0.694, "250 K": 0.755, "300 K": 0.795, "400 K": 0.844, "500 K": 0.869, "600 K": 0.884}, "notes_on_the_results": {"cautions": ["In cell 1, the Bragg reflections are near or over our limit for a glass, so there may be some crystalline order.", "In cell 2, some interpolated modes away from Γ are imaginary, and are left out."]}}, "minimum_thermal_conductivity": {"method": "Cahill and Pohl's formula, for comparison, with the speeds of sound from Voigt's averages of VASP's r²SCAN+rVV10 elastic constants. For those a learned potential proposed how the ions follow a strain.", "known_error": "For about 75 oxides and nitrides, the value at 300 K was a median 1.0 times the measured one, and 0.7 to 1.6 for eight in ten. Such cells' Young's moduli average about a fifth under the measured ones, so the speeds are probably a tenth low.", "longitudinal_and_transverse_speeds_km_per_s": [4.9, 2.41], "at_300_k_w_per_m_k": 0.9, "at_high_temperature_w_per_m_k": 1.0}, "thermodynamics": {"method": "Our harmonic sums over the same r²SCAN+rVV10 modes of our DFT code, at constant volume.", "known_error": "They weren't checked against measurements. They leave out anharmonicity, expansion, the glass transition and the configurational entropy.", "heat_capacity_j_per_g_k": {"100 K": 0.204, "150 K": 0.29, "200 K": 0.354, "250 K": 0.4, "300 K": 0.432, "400 K": 0.47, "500 K": 0.491, "600 K": 0.504}, "vibrational_entropy_at_300_k_j_per_k_and_mole_of_atoms": 23.4, "zero_point_energy_mev_per_atom": 57.8}, "vibrations": {"method": "Our sums over the same harmonic r²SCAN+rVV10 modes and Allen–Feldman diffusivities of our DFT code, with the cells pooled. A participation ratio is 1 where all atoms share a mode's energy equally.", "known_error": "They weren't checked against measurements. In four cells of various glasses, VASP's wavenumbers agreed within about 5 cm⁻¹ (root mean square). So small a cell describes the lowest band poorly, and overstates a localised mode's participation ratio.", "columns": ["per cent of the modes", "their mean diffusivity in mm²/s", "per cent of the conductivity at 300 K", "their mean participation ratio at Γ", "per cent of the infrared intensity at Γ, by the Born charges of every cell"], "by_wavenumber_per_cm": {"0 to 50": [2.0, 0.799, 6.7, 0.17, 0.2], "50 to 100": [11.0, 0.425, 19.2, 0.31, 1.3], "100 to 150": [14.3, 0.383, 22.1, 0.35, 1.9], "150 to 200": [9.7, 0.366, 13.9, 0.37, 3.3], "200 to 250": [8.6, 0.254, 8.3, 0.37, 4.3], "250 to 300": [6.1, 0.157, 3.4, 0.28, 9.2], "300 to 350": [6.4, 0.189, 4.1, 0.24, 15.6], "350 to 400": [6.9, 0.217, 4.8, 0.25, 20.4], "400 to 450": [7.1, 0.228, 4.8, 0.26, 18.6], "450 to 500": [7.0, 0.244, 4.7, 0.28, 10.0], "500 to 550": [7.2, 0.22, 4.0, 0.25, 6.9], "550 to 600": [6.3, 0.18, 2.6, 0.2, 4.2], "600 to 650": [5.2, 0.113, 1.2, 0.13, 2.8], "650 to 700": [1.8, 0.038, 0.1, 0.05, 1.1], "700 to 750": [0.3, 0.015, 0.0, 0.02, 0.3]}}, "dielectric_response": {"method": "Perturbation theory in r²SCAN+rVV10 by our DFT code, on a shifted 2×2×2 mesh, with the ions' part from the harmonic modes at Γ. One soft mode can dominate that part in a cell, so these are medians over every cell.", "known_error": "These weren't themselves checked against measurements. In 356 oxide cells both constants were a median 2% above those of a method in VASP, whose static constant erred by about 25% against measured oxides. That one was 1.6 to 1.8 times too high for five of nine films with much La or Zr, and only 0.4 to 0.6 of the four highest measured constants, those of Nb₂O₅, SrTa₂O₆, LaLuO₃ and a bismuth borate.", "electronic_dielectric_constant": 4.5, "static_dielectric_constant": 14.8, "mean_born_charges_e": {"In": 3.19, "O": -2.12, "Zn": 2.11}}, "notes_on_the_results": {"remarks": ["1 of the 6 melts showed Bragg peaks at first, and ended amorphous only when cooled again, faster."]}, "run_times": ["r²SCAN+rVV10 relaxation, perturbation theory with a field and Allen–Feldman sums in our DFT code, 6 runs (98 to 100 atoms): 628 to 770 s each on 16 vCPUs (AMD EPYC)."]}